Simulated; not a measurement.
{"series": "Hg in place of Cd at the dislocations of CdTe", "what_changes": "the dislocation", "about": "These values are gathered from the members' own records, and the series may have further members that aren't given here. A pair of members is compared in the methods that have both. The methods disagree on it if two put it in opposite orders, each by more than any stated margin, and it's otherwise too close to tell if one is within that margin. Signs are counted likewise. A percentage is null where the mean size is within the margin. Agreement between methods doesn't show that they're right.", "quantities": [{"quantity": "the binding energy at the best place found, with the Fermi level at mid-gap unless a note says otherwise, in eV (positive for attraction)", "methods_and_checks": ["Plane-wave PAW DFT, on periodic arrays of dislocations 1 to 4 nm apart. r²SCAN relaxed the structures, and the other methods are single points. This kind of calculation missed its small check against measurements. In Si, r²SCAN binds neutral O 44% and neutral B 90% more strongly than measured, and neutral Au 53% more weakly, though measurements average over sites. A weaker check of sites, mostly against images of nitride alloys, passed with 9 of 10: in eight cases in GaN, AlN and diamond (four from one experiment) r²SCAN puts the solute on the observed side of the core, as its size alone would, and in GaN it picks the dislocation that gathers more Al, but not the one that gathers more Mg. Binding energies in other hosts, and the charge levels, are unchecked."], "members": [{"member": "30° Shockley partial (Cd core)", "r²SCAN": 0.23, "HSE06": 0.21, "dielectric-dependent r²SCAN hybrid": 0.24}, {"member": "30° Shockley partial (Te core)", "note": "Its Fermi level is 57% of the way up the gap.", "r²SCAN": 0.05, "HSE06": 0.04, "dielectric-dependent r²SCAN hybrid": 0.05}, {"member": "Frank partial of interstitial type (Cd core)", "note": "Its charge is +2 at the core and 0 in the perfect crystal. Its Fermi level is 65% of the way up the gap. Its record lists doubts.", "r²SCAN": 0.77, "HSE06": 0.76, "dielectric-dependent r²SCAN hybrid": 0.65}, {"member": "Frank partial of interstitial type (Te core)", "r²SCAN": 0.39, "HSE06": 0.34, "dielectric-dependent r²SCAN hybrid": 0.39}, {"member": "perfect screw dislocation (shuffle set)", "r²SCAN": 0.1, "HSE06": 0.1, "dielectric-dependent r²SCAN hybrid": 0.12}], "agreement": {"margin": 0.03, "all methods": {"on_each_member's_sign": {"agree": 5, "disagree": 0}, "on_each_pair's_order": {"agree": 10, "disagree": 0}}, "HSE06 against r²SCAN": {"on_each_member's_sign": {"agree": 5, "disagree": 0}, "on_each_pair's_order": {"agree": 10, "disagree": 0}, "mean_difference": -0.018, "mean_absolute_difference_as_percent_of_the_mean_size": 5.8, "mean_absolute_difference_in_changes_between_members_as_percent_of_their_mean_size": 6.4}, "dielectric-dependent r²SCAN hybrid against r²SCAN": {"on_each_member's_sign": {"agree": 5, "disagree": 0}, "on_each_pair's_order": {"agree": 10, "disagree": 0}, "mean_difference": -0.018, "mean_absolute_difference_as_percent_of_the_mean_size": 9.7, "mean_absolute_difference_in_changes_between_members_as_percent_of_their_mean_size": 16.8}}}]}